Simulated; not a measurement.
{"series": "On amorphous HfO₂ with 6.7 F per nm², AlL₃ hands one L to one Hf atom, and leaves with one of the surface's halogen atoms", "what_changes": "the ligand L", "about": "These values are gathered from the members' own records, and the series may have further members that aren't given here. A pair of members is compared in the methods that have both. The methods disagree on it if two put it in opposite orders, each by more than any stated margin, and it's otherwise too close to tell if one is within that margin. Signs are counted likewise. A percentage is null where the mean size is within the margin. Agreement between methods doesn't show that they're right.", "quantities": [{"quantity": "the barrier from the lowest earlier minimum on the surface to the saddle, in eV", "methods_and_checks": ["A model of a step in thermal atomic layer etching. Materials and reagents are varied systematically, so this pair needn't be a known or workable etch. A star marks what is bound to the surface. Each gas is the one written molecule, though some would condense or form dimers, as those of Al and Ga do strongly. Plane-wave PAW DFT on slabs in the DFT code, with no zero-point terms. A learned potential proposed the structures, r²SCAN+rVV10 converged them, and any other method is a single point on those. This sort missed our check against the temperatures at which chlorosilanes begin to exchange Cl for F on fluoride powders, which tests only an order. Over 14 cases, the path's highest point over the free reagent in r²SCAN+rVV10 put 16 of 22 like pairs (73%) in the measured order, where the mark was 75% and chance gives 50%. No other reagent or sort of surface was tested. Si(CH₃)₄, which doesn't react, lay above SiCl₄ on 5 of the 5 fluorides that have both values, where the mark was 5 of 6. No single step's measured barrier was found. RPBE has no dispersion term, so can put a state that dispersion binds, as it does a large adsorbed molecule, far too high. The methods' agreement is therefore also counted without it. A search with twice the effort and another seed led DFT to a highest saddle or a product over 0.1 eV lower in 8 of 28 repeated cases (by up to 1.19 eV), and to another sort of outcome in 3. On bare oxides alone, it found a lower one in 4 of 7. "], "members": [{"member": "CH₃", "note": "F* + Al(CH₃)₃ → CH₃* + AlF(CH₃)₂. Al goes to a terminal F of the same Hf atom. The Al–F bond is already made at the path's start, and its forming may have a barrier. In r²SCAN+rVV10 this path's own products lie 0.9 eV above the saddle. No path was converged up to one of its minima, so a higher saddle may lie there. The whole face can rebuild to a lower form. Its starting surface lies 0.2 eV above its lowest form. Its own record lists a doubt. It counts from the gas bound at another site.", "r²SCAN+rVV10": 0.99, "HSE06-D3(BJ)": 1.26, "rev-vdW-DF2": 1.08, "RPBE": 1.0, "ωB97M-V": 1.05}, {"member": "Cl", "note": "F* + AlCl₃ → Cl* + AlFCl₂. Al goes to a bridging F of the same Hf atom. In r²SCAN+rVV10 this path's own products lie 1.8 eV above the saddle. No path was converged up to one of its minima, so a higher saddle may lie there. The whole face can rebuild to a lower form. Its starting surface lies 0.2 eV above its lowest form. Its own record lists a doubt. In the adsorbed complex, from which the barrier counts, the gas is bonded to Hf73, Hf74 and F77 and not to the reacting site. In r²SCAN+rVV10 0.52 eV of that value is its move from there to the path's start.", "r²SCAN+rVV10": 0.57, "HSE06-D3(BJ)": 0.71, "rev-vdW-DF2": 0.59, "RPBE": 0.57, "ωB97M-V": 0.57}, {"member": "C₂H₅", "note": "F* + Al(C₂H₅)₃ → C₂H₅* + AlF(C₂H₅)₂. Al goes to a terminal F of the same Hf atom. The Al–F bond is already made at the path's start, and its forming may have a barrier. In r²SCAN+rVV10 this path's own products lie 0.9 eV above the saddle. No path was converged up to one of its minima, so a higher saddle may lie there. The whole face can rebuild to a lower form. Its starting surface lies 0.2 eV above its lowest form. Its own record lists a doubt. It counts from the gas bound at another site.", "r²SCAN+rVV10": 1.2, "HSE06-D3(BJ)": 1.48, "rev-vdW-DF2": 1.21, "RPBE": 0.83, "ωB97M-V": 1.28}], "agreement": {"margin": 0.03, "all methods but RPBE": {"on_each_member's_sign": {"agree": 3, "disagree": 0}, "on_each_pair's_order": {"agree": 3, "disagree": 0}}, "all methods": {"on_each_member's_sign": {"agree": 3, "disagree": 0}, "on_each_pair's_order": {"agree": 2, "disagree": 1}}, "HSE06-D3(BJ) against r²SCAN+rVV10": {"on_each_member's_sign": {"agree": 3, "disagree": 0}, "on_each_pair's_order": {"agree": 3, "disagree": 0}, "mean_difference": 0.23, "mean_absolute_difference_as_percent_of_the_mean_size": 25.0, "mean_absolute_difference_in_changes_between_members_as_percent_of_their_mean_size": 22.2}, "rev-vdW-DF2 against r²SCAN+rVV10": {"on_each_member's_sign": {"agree": 3, "disagree": 0}, "on_each_pair's_order": {"agree": 3, "disagree": 0}, "mean_difference": 0.04, "mean_absolute_difference_as_percent_of_the_mean_size": 4.3, "mean_absolute_difference_in_changes_between_members_as_percent_of_their_mean_size": 12.7}, "ωB97M-V against r²SCAN+rVV10": {"on_each_member's_sign": {"agree": 3, "disagree": 0}, "on_each_pair's_order": {"agree": 3, "disagree": 0}, "mean_difference": 0.0467, "mean_absolute_difference_as_percent_of_the_mean_size": 5.1, "mean_absolute_difference_in_changes_between_members_as_percent_of_their_mean_size": 12.7}, "RPBE against r²SCAN+rVV10": {"on_each_member's_sign": {"agree": 3, "disagree": 0}, "on_each_pair's_order": {"agree": 2, "disagree": 1}, "mean_difference": -0.12, "mean_absolute_difference_as_percent_of_the_mean_size": 13.8, "mean_absolute_difference_in_changes_between_members_as_percent_of_their_mean_size": 60.3}}}, {"quantity": "the largest rise on the whole way from the reactants to the products, any desorption included, in eV", "methods_and_checks": ["A model of a step in thermal atomic layer etching. Materials and reagents are varied systematically, so this pair needn't be a known or workable etch. A star marks what is bound to the surface. Each gas is the one written molecule, though some would condense or form dimers, as those of Al and Ga do strongly. Plane-wave PAW DFT on slabs in the DFT code, with no zero-point terms. A learned potential proposed the structures, r²SCAN+rVV10 converged them, and any other method is a single point on those. This sort missed our check against the temperatures at which chlorosilanes begin to exchange Cl for F on fluoride powders, which tests only an order. Over 14 cases, the path's highest point over the free reagent in r²SCAN+rVV10 put 16 of 22 like pairs (73%) in the measured order, where the mark was 75% and chance gives 50%. No other reagent or sort of surface was tested. Si(CH₃)₄, which doesn't react, lay above SiCl₄ on 5 of the 5 fluorides that have both values, where the mark was 5 of 6. No single step's measured barrier was found. RPBE has no dispersion term, so can put a state that dispersion binds, as it does a large adsorbed molecule, far too high. The methods' agreement is therefore also counted without it. A search with twice the effort and another seed led DFT to a highest saddle or a product over 0.1 eV lower in 8 of 28 repeated cases (by up to 1.19 eV), and to another sort of outcome in 3. On bare oxides alone, it found a lower one in 4 of 7. "], "members": [{"member": "CH₃", "note": "F* + Al(CH₃)₃ → CH₃* + AlF(CH₃)₂. Al goes to a terminal F of the same Hf atom. The Al–F bond is already made at the path's start, and its forming may have a barrier. In r²SCAN+rVV10 this path's own products lie 0.9 eV above the saddle. No path was converged up to one of its minima, so a higher saddle may lie there. The whole face can rebuild to a lower form. Its starting surface lies 0.2 eV above its lowest form. In r²SCAN+rVV10 it is the leaving molecule's desorption (with any later settling of the surface), after the exchange, from the most strongly bound state that a separate search found, into which no path was calculated. Along the path alone it's 1.91 eV. Its own record lists a doubt.", "r²SCAN+rVV10": 2.39, "HSE06-D3(BJ)": 2.4, "rev-vdW-DF2": 2.02, "RPBE": 1.25, "ωB97M-V": 2.33}, {"member": "Cl", "note": "F* + AlCl₃ → Cl* + AlFCl₂. Al goes to a bridging F of the same Hf atom. In r²SCAN+rVV10 this path's own products lie 1.8 eV above the saddle. No path was converged up to one of its minima, so a higher saddle may lie there. The whole face can rebuild to a lower form. Its starting surface lies 0.2 eV above its lowest form. In r²SCAN+rVV10 it is the leaving molecule's desorption (with any later settling of the surface), after the exchange, from the most strongly bound state that was found, into which no path was calculated. Along the path alone it's 2.36 eV. Its own record lists a doubt.", "r²SCAN+rVV10": 2.65, "HSE06-D3(BJ)": 2.7, "rev-vdW-DF2": 2.18, "RPBE": 1.06, "ωB97M-V": 2.62}, {"member": "C₂H₅", "note": "F* + Al(C₂H₅)₃ → C₂H₅* + AlF(C₂H₅)₂. Al goes to a terminal F of the same Hf atom. The Al–F bond is already made at the path's start, and its forming may have a barrier. In r²SCAN+rVV10 this path's own products lie 0.9 eV above the saddle. No path was converged up to one of its minima, so a higher saddle may lie there. The whole face can rebuild to a lower form. Its starting surface lies 0.2 eV above its lowest form. In r²SCAN+rVV10 it is the leaving molecule's desorption (with any later settling of the surface), after the exchange, from the most strongly bound state that was found, into which no path was calculated. Along the path alone it's 2.09 eV. Its own record lists a doubt.", "r²SCAN+rVV10": 2.68, "HSE06-D3(BJ)": 2.74, "rev-vdW-DF2": 2.27, "RPBE": 1.07, "ωB97M-V": 2.66}], "agreement": {"margin": 0.03, "all methods but RPBE": {"on_each_member's_sign": {"agree": 3, "disagree": 0}, "on_each_pair's_order": {"agree": 2, "disagree": 0, "too_close_to_tell": 1}}, "all methods": {"on_each_member's_sign": {"agree": 3, "disagree": 0}, "on_each_pair's_order": {"agree": 0, "disagree": 2, "too_close_to_tell": 1}}, "HSE06-D3(BJ) against r²SCAN+rVV10": {"on_each_member's_sign": {"agree": 3, "disagree": 0}, "on_each_pair's_order": {"agree": 2, "disagree": 0, "too_close_to_tell": 1}, "mean_difference": 0.04, "mean_absolute_difference_as_percent_of_the_mean_size": 1.6, "mean_absolute_difference_in_changes_between_members_as_percent_of_their_mean_size": 17.2}, "rev-vdW-DF2 against r²SCAN+rVV10": {"on_each_member's_sign": {"agree": 3, "disagree": 0}, "on_each_pair's_order": {"agree": 2, "disagree": 0, "too_close_to_tell": 1}, "mean_difference": -0.417, "mean_absolute_difference_as_percent_of_the_mean_size": 16.2, "mean_absolute_difference_in_changes_between_members_as_percent_of_their_mean_size": 34.5}, "ωB97M-V against r²SCAN+rVV10": {"on_each_member's_sign": {"agree": 3, "disagree": 0}, "on_each_pair's_order": {"agree": 2, "disagree": 0, "too_close_to_tell": 1}, "mean_difference": -0.0367, "mean_absolute_difference_as_percent_of_the_mean_size": 1.4, "mean_absolute_difference_in_changes_between_members_as_percent_of_their_mean_size": 13.8}, "RPBE against r²SCAN+rVV10": {"on_each_member's_sign": {"agree": 3, "disagree": 0}, "on_each_pair's_order": {"agree": 0, "disagree": 2, "too_close_to_tell": 1}, "mean_difference": -1.45, "mean_absolute_difference_as_percent_of_the_mean_size": 56.2, "mean_absolute_difference_in_changes_between_members_as_percent_of_their_mean_size": 162.1}}}, {"quantity": "the saddle's energy from the gas, in eV", "methods_and_checks": ["A model of a step in thermal atomic layer etching. Materials and reagents are varied systematically, so this pair needn't be a known or workable etch. A star marks what is bound to the surface. Each gas is the one written molecule, though some would condense or form dimers, as those of Al and Ga do strongly. Plane-wave PAW DFT on slabs in the DFT code, with no zero-point terms. A learned potential proposed the structures, r²SCAN+rVV10 converged them, and any other method is a single point on those. This sort missed our check against the temperatures at which chlorosilanes begin to exchange Cl for F on fluoride powders, which tests only an order. Over 14 cases, the path's highest point over the free reagent in r²SCAN+rVV10 put 16 of 22 like pairs (73%) in the measured order, where the mark was 75% and chance gives 50%. No other reagent or sort of surface was tested. Si(CH₃)₄, which doesn't react, lay above SiCl₄ on 5 of the 5 fluorides that have both values, where the mark was 5 of 6. No single step's measured barrier was found. RPBE has no dispersion term, so can put a state that dispersion binds, as it does a large adsorbed molecule, far too high. The methods' agreement is therefore also counted without it. A search with twice the effort and another seed led DFT to a highest saddle or a product over 0.1 eV lower in 8 of 28 repeated cases (by up to 1.19 eV), and to another sort of outcome in 3. On bare oxides alone, it found a lower one in 4 of 7. "], "members": [{"member": "CH₃", "note": "F* + Al(CH₃)₃ → CH₃* + AlF(CH₃)₂. Al goes to a terminal F of the same Hf atom. The Al–F bond is already made at the path's start, and its forming may have a barrier. In r²SCAN+rVV10 this path's own products lie 0.9 eV above the saddle. No path was converged up to one of its minima, so a higher saddle may lie there. The whole face can rebuild to a lower form. Its starting surface lies 0.2 eV above its lowest form. Its own record lists a doubt.", "r²SCAN+rVV10": -0.74, "HSE06-D3(BJ)": -0.59, "rev-vdW-DF2": -0.3, "RPBE": 0.91, "ωB97M-V": -0.71}, {"member": "Cl", "note": "F* + AlCl₃ → Cl* + AlFCl₂. Al goes to a bridging F of the same Hf atom. In r²SCAN+rVV10 this path's own products lie 1.8 eV above the saddle. No path was converged up to one of its minima, so a higher saddle may lie there. The whole face can rebuild to a lower form. Its starting surface lies 0.2 eV above its lowest form. Its own record lists a doubt.", "r²SCAN+rVV10": -1.77, "HSE06-D3(BJ)": -1.69, "rev-vdW-DF2": -1.37, "RPBE": -0.33, "ωB97M-V": -1.73}, {"member": "C₂H₅", "note": "F* + Al(C₂H₅)₃ → C₂H₅* + AlF(C₂H₅)₂. Al goes to a terminal F of the same Hf atom. The Al–F bond is already made at the path's start, and its forming may have a barrier. In r²SCAN+rVV10 this path's own products lie 0.9 eV above the saddle. No path was converged up to one of its minima, so a higher saddle may lie there. The whole face can rebuild to a lower form. Its starting surface lies 0.2 eV above its lowest form. Its own record lists a doubt.", "r²SCAN+rVV10": -0.77, "HSE06-D3(BJ)": -0.65, "rev-vdW-DF2": -0.35, "RPBE": 1.05, "ωB97M-V": -0.74}], "agreement": {"margin": 0.03, "all methods but RPBE": {"on_each_member's_sign": {"agree": 3, "disagree": 0}, "on_each_pair's_order": {"agree": 2, "disagree": 0, "too_close_to_tell": 1}}, "all methods": {"on_each_member's_sign": {"agree": 1, "disagree": 2}, "on_each_pair's_order": {"agree": 2, "disagree": 1}}, "HSE06-D3(BJ) against r²SCAN+rVV10": {"on_each_member's_sign": {"agree": 3, "disagree": 0}, "on_each_pair's_order": {"agree": 2, "disagree": 0, "too_close_to_tell": 1}, "mean_difference": 0.117, "mean_absolute_difference_as_percent_of_the_mean_size": 10.7, "mean_absolute_difference_in_changes_between_members_as_percent_of_their_mean_size": 6.8}, "rev-vdW-DF2 against r²SCAN+rVV10": {"on_each_member's_sign": {"agree": 3, "disagree": 0}, "on_each_pair's_order": {"agree": 2, "disagree": 0, "too_close_to_tell": 1}, "mean_difference": 0.42, "mean_absolute_difference_as_percent_of_the_mean_size": 38.4, "mean_absolute_difference_in_changes_between_members_as_percent_of_their_mean_size": 3.9}, "ωB97M-V against r²SCAN+rVV10": {"on_each_member's_sign": {"agree": 3, "disagree": 0}, "on_each_pair's_order": {"agree": 2, "disagree": 0, "too_close_to_tell": 1}, "mean_difference": 0.0333, "mean_absolute_difference_as_percent_of_the_mean_size": 3.0, "mean_absolute_difference_in_changes_between_members_as_percent_of_their_mean_size": 1.0}, "RPBE against r²SCAN+rVV10": {"on_each_member's_sign": {"agree": 1, "disagree": 2}, "on_each_pair's_order": {"agree": 2, "disagree": 0, "too_close_to_tell": 1}, "mean_difference": 1.64, "mean_absolute_difference_as_percent_of_the_mean_size": 149.7, "mean_absolute_difference_in_changes_between_members_as_percent_of_their_mean_size": 36.9}}}, {"quantity": "the adsorption energy, in eV", "methods_and_checks": ["A model of a step in thermal atomic layer etching. Materials and reagents are varied systematically, so this pair needn't be a known or workable etch. A star marks what is bound to the surface. Each gas is the one written molecule, though some would condense or form dimers, as those of Al and Ga do strongly. Plane-wave PAW DFT on slabs in the DFT code, with no zero-point terms. A learned potential proposed the structures, r²SCAN+rVV10 converged them, and any other method is a single point on those. This sort missed our check against the temperatures at which chlorosilanes begin to exchange Cl for F on fluoride powders, which tests only an order. Over 14 cases, the path's highest point over the free reagent in r²SCAN+rVV10 put 16 of 22 like pairs (73%) in the measured order, where the mark was 75% and chance gives 50%. No other reagent or sort of surface was tested. Si(CH₃)₄, which doesn't react, lay above SiCl₄ on 5 of the 5 fluorides that have both values, where the mark was 5 of 6. No single step's measured barrier was found. RPBE has no dispersion term, so can put a state that dispersion binds, as it does a large adsorbed molecule, far too high. The methods' agreement is therefore also counted without it. A search with twice the effort and another seed led DFT to a highest saddle or a product over 0.1 eV lower in 8 of 28 repeated cases (by up to 1.19 eV), and to another sort of outcome in 3. On bare oxides alone, it found a lower one in 4 of 7. "], "members": [{"member": "CH₃", "note": "F* + Al(CH₃)₃ → CH₃* + AlF(CH₃)₂. The gas is bound as an adduct, by its Al to the surface's O. The whole face can rebuild to a lower form. Its starting surface lies 0.2 eV above its lowest form. Its own record lists a doubt.", "r²SCAN+rVV10": -1.74, "HSE06-D3(BJ)": -1.84, "rev-vdW-DF2": -1.38, "RPBE": -0.09, "ωB97M-V": -1.76}, {"member": "Cl", "note": "F* + AlCl₃ → Cl* + AlFCl₂. The gas is bound as an adduct, by its Al to the surface's F. The whole face can rebuild to a lower form. Its starting surface lies 0.2 eV above its lowest form. Its own record lists a doubt.", "r²SCAN+rVV10": -2.34, "HSE06-D3(BJ)": -2.4, "rev-vdW-DF2": -1.95, "RPBE": -0.89, "ωB97M-V": -2.29}, {"member": "C₂H₅", "note": "F* + Al(C₂H₅)₃ → C₂H₅* + AlF(C₂H₅)₂. The gas is bound as an adduct, by its Al to the surface's O. The whole face can rebuild to a lower form. Its starting surface lies 0.2 eV above its lowest form. Its own record lists a doubt.", "r²SCAN+rVV10": -1.97, "HSE06-D3(BJ)": -2.13, "rev-vdW-DF2": -1.57, "RPBE": 0.23, "ωB97M-V": -2.02}], "agreement": {"margin": 0.03, "all methods but RPBE": {"on_each_member's_sign": {"agree": 3, "disagree": 0}, "on_each_pair's_order": {"agree": 3, "disagree": 0}}, "all methods": {"on_each_member's_sign": {"agree": 2, "disagree": 1}, "on_each_pair's_order": {"agree": 2, "disagree": 1}}, "HSE06-D3(BJ) against r²SCAN+rVV10": {"on_each_member's_sign": {"agree": 3, "disagree": 0}, "on_each_pair's_order": {"agree": 3, "disagree": 0}, "mean_difference": -0.107, "mean_absolute_difference_as_percent_of_the_mean_size": 5.3, "mean_absolute_difference_in_changes_between_members_as_percent_of_their_mean_size": 16.7}, "rev-vdW-DF2 against r²SCAN+rVV10": {"on_each_member's_sign": {"agree": 3, "disagree": 0}, "on_each_pair's_order": {"agree": 3, "disagree": 0}, "mean_difference": 0.383, "mean_absolute_difference_as_percent_of_the_mean_size": 19.0, "mean_absolute_difference_in_changes_between_members_as_percent_of_their_mean_size": 6.7}, "ωB97M-V against r²SCAN+rVV10": {"on_each_member's_sign": {"agree": 3, "disagree": 0}, "on_each_pair's_order": {"agree": 3, "disagree": 0}, "mean_difference": -0.00667, "mean_absolute_difference_as_percent_of_the_mean_size": 2.0, "mean_absolute_difference_in_changes_between_members_as_percent_of_their_mean_size": 16.7}, "RPBE against r²SCAN+rVV10": {"on_each_member's_sign": {"agree": 2, "disagree": 1}, "on_each_pair's_order": {"agree": 2, "disagree": 1}, "mean_difference": 1.77, "mean_absolute_difference_as_percent_of_the_mean_size": 87.6, "mean_absolute_difference_in_changes_between_members_as_percent_of_their_mean_size": 125.0}}}, {"quantity": "the reaction energy, in eV", "methods_and_checks": ["A model of a step in thermal atomic layer etching. Materials and reagents are varied systematically, so this pair needn't be a known or workable etch. A star marks what is bound to the surface. Each gas is the one written molecule, though some would condense or form dimers, as those of Al and Ga do strongly. Plane-wave PAW DFT on slabs in the DFT code, with no zero-point terms. A learned potential proposed the structures, r²SCAN+rVV10 converged them, and any other method is a single point on those. This sort missed our check against the temperatures at which chlorosilanes begin to exchange Cl for F on fluoride powders, which tests only an order. Over 14 cases, the path's highest point over the free reagent in r²SCAN+rVV10 put 16 of 22 like pairs (73%) in the measured order, where the mark was 75% and chance gives 50%. No other reagent or sort of surface was tested. Si(CH₃)₄, which doesn't react, lay above SiCl₄ on 5 of the 5 fluorides that have both values, where the mark was 5 of 6. No single step's measured barrier was found. RPBE has no dispersion term, so can put a state that dispersion binds, as it does a large adsorbed molecule, far too high. The methods' agreement is therefore also counted without it. A search with twice the effort and another seed led DFT to a highest saddle or a product over 0.1 eV lower in 8 of 28 repeated cases (by up to 1.19 eV), and to another sort of outcome in 3. On bare oxides alone, it found a lower one in 4 of 7. "], "members": [{"member": "CH₃", "note": "F* + Al(CH₃)₃ → CH₃* + AlF(CH₃)₂. The whole face can rebuild to a lower form. The surfaces before and after are each in the lowest form that was found with the ligand on that atom, and not the path's own. Any moves count from a rebuilt surface, 0.21 eV below the prepared one in r²SCAN+rVV10, in which the Hf atom has 5 F and 1 O as neighbours. An O and an F beside that atom have traded sites. Its own record lists a doubt.", "r²SCAN+rVV10": 0.22, "rev-vdW-DF2": 0.22, "RPBE": 0.3, "HSE06-D3(BJ)": 0.2, "ωB97M-V": 0.18}, {"member": "Cl", "note": "F* + AlCl₃ → Cl* + AlFCl₂. The whole face can rebuild to a lower form. The surfaces before and after are each in the lowest form that was found with the ligand on that atom, and not the path's own. Any moves count from a rebuilt surface, 0.21 eV below the prepared one in r²SCAN+rVV10, in which the Hf atom has 5 F and 1 O as neighbours. An O and an F beside that atom have traded sites. Its own record lists a doubt.", "r²SCAN+rVV10": -0.03, "rev-vdW-DF2": -0.07, "RPBE": 0.05, "HSE06-D3(BJ)": -0.12, "ωB97M-V": -0.04}, {"member": "C₂H₅", "note": "F* + Al(C₂H₅)₃ → C₂H₅* + AlF(C₂H₅)₂. The whole face can rebuild to a lower form. The surfaces before and after are each in the lowest form that was found with the ligand on that atom, and not the path's own. Any moves count from a rebuilt surface, 0.21 eV below the prepared one in r²SCAN+rVV10, in which the Hf atom has 5 F and 1 O as neighbours. An O and an F beside that atom have traded sites. Its own record lists a doubt.", "r²SCAN+rVV10": 0.15, "rev-vdW-DF2": 0.17, "RPBE": 0.28, "HSE06-D3(BJ)": 0.13, "ωB97M-V": 0.14}], "agreement": {"margin": 0.03, "all methods but RPBE": {"on_each_member's_sign": {"agree": 2, "disagree": 0, "too_close_to_tell": 1}, "on_each_pair's_order": {"agree": 3, "disagree": 0}}, "all methods": {"on_each_member's_sign": {"agree": 2, "disagree": 1}, "on_each_pair's_order": {"agree": 2, "disagree": 0, "too_close_to_tell": 1}}, "rev-vdW-DF2 against r²SCAN+rVV10": {"on_each_member's_sign": {"agree": 2, "disagree": 0, "too_close_to_tell": 1}, "on_each_pair's_order": {"agree": 3, "disagree": 0}, "mean_difference": -0.00667, "mean_absolute_difference_as_percent_of_the_mean_size": 15.0, "mean_absolute_difference_in_changes_between_members_as_percent_of_their_mean_size": 24.0}, "HSE06-D3(BJ) against r²SCAN+rVV10": {"on_each_member's_sign": {"agree": 2, "disagree": 0, "too_close_to_tell": 1}, "on_each_pair's_order": {"agree": 3, "disagree": 0}, "mean_difference": -0.0433, "mean_absolute_difference_as_percent_of_the_mean_size": 32.5, "mean_absolute_difference_in_changes_between_members_as_percent_of_their_mean_size": 28.0}, "ωB97M-V against r²SCAN+rVV10": {"on_each_member's_sign": {"agree": 2, "disagree": 0, "too_close_to_tell": 1}, "on_each_pair's_order": {"agree": 3, "disagree": 0}, "mean_difference": -0.02, "mean_absolute_difference_as_percent_of_the_mean_size": 15.0, "mean_absolute_difference_in_changes_between_members_as_percent_of_their_mean_size": 12.0}, "RPBE against r²SCAN+rVV10": {"on_each_member's_sign": {"agree": 2, "disagree": 0, "too_close_to_tell": 1}, "on_each_pair's_order": {"agree": 2, "disagree": 0, "too_close_to_tell": 1}, "mean_difference": 0.0967, "mean_absolute_difference_as_percent_of_the_mean_size": 72.5, "mean_absolute_difference_in_changes_between_members_as_percent_of_their_mean_size": 20.0}}}]}